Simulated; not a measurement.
{"formula": "Si3N4", "space_group": "P6_3/m", "property": "a dopant's or impurity's charge states, levels and formation energy", "of": {"defect": "interstitial Ti"}, "series": ["Guests between the atoms in Si3N4 (P6_3/m)", "Ti between the atoms in different crystals"], "results": {"r²SCAN": {"method": {"name": "r²SCAN supercell at one k-point, searched from several starting structures in PBEsol, with more supplied afterwards, corrected for its size, and set against HSE06's band edges, with the energies of the states that are stable or nearly so from a larger supercell of 168 atoms", "program": "VASP 6.6.1 for the supercells and the alignment of the band edges, and our DFT code for the host's permittivities, gap in HSE06 and competing phases, with our own scripts for the search, the relaxations and the size correction", "known_error": "As it's run here, against 10 measured levels of interstitials (all in Si or Ge), this method was 0.08 eV off on average, or 7% of the gap (18% at worst), where guessing mid-gap is 27% off. Any that it didn't find in the gap (2) count as at its edge. That passed our mark. The tests of the method as it's run here weren't blind: the calculation, and our rules for which values count, were refined after results on those cases had been seen, though nothing was fitted to them. Formation energies were checked only for 8 interstitial 3d metals in Si, and were 0.43 eV (16%) from measured ones on average, and mostly too low.", "formation_energies": "They are VASP's, all lowered by 0.06 eV, which is our DFT code's difference from it on single points at a charge of +1, each with its own elements. That is because VASP's PAW files here are lighter. At a charge of −4 the shifted energy still lies about 0.11 eV above our DFT code's."}, "values": {"host_band_gap_in_HSE06_eV": 5.77, "stable_charges": [3, 2, 1, -3, -4], "further_charges_may_be_stable": true, "transition_levels": [{"charges": "+3/+2", "above_valence_band_eV": 0.14, "below_conduction_band_eV": 5.63}, {"charges": "+2/+1", "above_valence_band_eV": 2.69, "below_conduction_band_eV": 3.08}, {"charges": "+1/-3", "above_valence_band_eV": 4.81, "below_conduction_band_eV": 0.96}, {"charges": "-3/-4", "above_valence_band_eV": 5.67, "below_conduction_band_eV": 0.09}], "formation_energy_with_fermi_level_at_valence_band_top_eV": {"+4": -0.77, "+3": -1.47, "+2": -1.33, "+1": 1.36, "0": 6.3, "-1": 11.14, "-2": 15.85, "-3": 20.59, "-4": 26.27}, "formation_energy_with_fermi_level_in_mid_gap_eV": 4.24, "growth_for_these_energies": {"favours_the_defect": "most", "chemical_potentials_from_elements_at_0_K_eV": {"Ti": -1.67}, "in_equilibrium_with": ["elemental Si", "solid TiN from the Materials Project"]}, "unpaired_electrons": {"+3": 1, "+2": 2, "+1": 3, "-3": 1, "-4": 0}, "capture_of_a_carrier": {"charge_before": 2, "captures": "electron", "zero_phonon_line_eV": 3.08, "relaxation_energy_eV": 0.46, "mean_phonon_energy_meV": 91, "huang_rhys_factor": 5.1, "classical_barrier_to_nonradiative_capture_eV": 3.71, "emission_peak_if_radiative_eV": 2.62, "emission_width_at_300_K_eV": 0.5}}, "bader_charges": {"method": "Bader's partition of r²SCAN's density in our DFT code, on VASP's structures and spins, in units of e. They are usually much smaller than formal charges.", "by_the_cell's_charge": {"+3": {"guest": 1.82, "nearest_neighbours": [{"element": "N", "count": 6, "mean_charge": -2.33, "in_the_perfect_crystal": -2.41}]}, "+2": {"guest": 1.5, "nearest_neighbours": [{"element": "Si", "count": 6, "mean_charge": 3.2, "in_the_perfect_crystal": 3.22}, {"element": "N", "count": 6, "mean_charge": -2.39, "in_the_perfect_crystal": -2.41}]}, "+1": {"guest": 1.03, "nearest_neighbours": [{"element": "Si", "count": 6, "mean_charge": 3.2, "in_the_perfect_crystal": 3.22}, {"element": "N", "count": 6, "mean_charge": -2.42, "in_the_perfect_crystal": -2.41}]}, "−3": {"guest": 1.74, "nearest_neighbours": [{"element": "N", "count": 4, "mean_charge": -2.26, "in_the_perfect_crystal": -2.41}]}, "−4": {"guest": 1.78, "nearest_neighbours": [{"element": "Si", "count": 1, "mean_charge": -0.67, "in_the_perfect_crystal": 3.22}, {"element": "N", "count": 4, "mean_charge": -2.22, "in_the_perfect_crystal": -2.41}]}}}, "second_code": {"method": "Our DFT code repeated the stable states in r²SCAN as single points on VASP's structures and spins, with its own PAW files and its own energies of the elements. It then searched each for a lower electronic state, with the spin free and the atoms held. The structures, the band edges, any change in a larger supercell and any hydrogen-like estimate are taken from the first calculation, so those aren't checked.", "levels_above_valence_band": {"(+3/+2)": {"VASP_eV": 0.14, "dft_eV": 0.16, "difference_as_percent_of_the_gap": 0.5}, "(+2/+1)": {"VASP_eV": 2.69, "dft_eV": 2.72, "difference_as_percent_of_the_gap": 0.6}, "(+1/−3)": {"VASP_eV": 4.81, "dft_eV": 4.78, "difference_as_percent_of_the_gap": -0.5}, "(−3/−4)": {"VASP_eV": 5.67, "dft_eV": 5.67, "difference_as_percent_of_the_gap": -0.1}}, "formation_energy_from_the_elements_in_mid_gap": {"VASP_eV": 2.64, "dft_eV": 2.57, "difference_as_percent": -2.4}, "search_by_charge": {"+3": "It found no state more than 0.05 eV lower.", "+2": "It found no state more than 0.05 eV lower.", "+1": "It found no state more than 0.05 eV lower.", "−3": "It found no state more than 0.05 eV lower.", "−4": "It found no state more than 0.05 eV lower."}}, "g0w0": {"method": "Our DFT code ran G₀W₀ from r²SCAN, without spin–orbit coupling, on the host's own cell, with a k-mesh of 5×2×2, and on the defect's closed shells, with the supercell's 84 sites and one k-point. A closed shell's quasiparticle gives the level with the atoms held, and our own code corrects that for the cell's size, taking its charge as a point. VASP's energy of the relaxation that follows is added where an electron leaves, and subtracted where one arrives. A level that takes several electrons at once is the mean of its steps. These levels weren't converged in the cell's size or checked against measurements, and a d or f level can depend strongly on the functional from which G₀W₀ starts.", "host's_gap_eV": 6.63, "levels": {"(−3/−4)": {"r²SCAN's_level_as_percent_of_HSE06's_gap": 98, "G₀W₀'s_level_above_its_valence_band_eV": 6.14, "as_percent_of_its_gap": 93, "steps": [{"from_charge": -4, "to_charge": -3, "G₀W₀'s_level_with_the_atoms_held_eV": 4.3, "r²SCAN's_relaxation_energy_eV": 1.74, "change_in_a_larger_supercell_eV": 0.1}]}}}}, "HSE06": {"method": {"name": "HSE06 supercell at one k-point, with the atoms relaxed from where r²SCAN left them after a search in PBEsol, and also from where the other hybrid did, and from the structures that were supplied afterwards, and corrected for its size, with r²SCAN's changes of energy in a larger supercell of 168 atoms", "program": "Our DFT code, after the semilocal runs in VASP 6.6.1, with our own scripts for the search, the relaxations and the size correction", "known_error": "As it's run here, against 9 measured levels of interstitials (all in Si or Ge), this method was 0.13 eV off on average, or 12% of the gap (28% at worst), where guessing mid-gap is 26% off. Any that it didn't find in the gap (2) count as at its edge. That missed our pass mark, since it lacked over a fifth of the levels. It gave no value for 1 more. The tests of the method as it's run here weren't blind: the calculation, and our rules for which values count, were refined after results on those cases had been seen, though nothing was fitted to them."}, "values": {"host_band_gap_eV": 5.77, "stable_charges": [2, 1, -3], "further_charges_may_be_stable": true, "transition_levels": [{"charges": "+2/+1", "above_valence_band_eV": 2.79, "below_conduction_band_eV": 2.98}, {"charges": "+1/-3", "above_valence_band_eV": 4.75, "below_conduction_band_eV": 1.01}], "capture_of_a_carrier": {"charge_before": 2, "captures": "electron", "zero_phonon_line_eV": 2.98, "relaxation_energy_eV": 0.51, "mean_phonon_energy_meV": 93, "huang_rhys_factor": 5.5, "classical_barrier_to_nonradiative_capture_eV": 2.94, "emission_peak_if_radiative_eV": 2.46, "emission_width_at_300_K_eV": 0.53}}}, "DD-RSH-CAM": {"method": {"name": "DD-RSH-CAM supercell at one k-point, with the atoms relaxed from where r²SCAN left them after a search in PBEsol, and also from where the other hybrid did, and from the structures that were supplied afterwards, and corrected for its size, with r²SCAN's changes of energy in a larger supercell of 168 atoms", "program": "Our DFT code, after the semilocal runs in VASP 6.6.1, with our own scripts for the search, the relaxations and the size correction", "known_error": "As it's run here, against 9 measured levels of interstitials (all in Si or Ge), this method was 0.23 eV off on average, or 20% of the gap (54% at worst), and mostly too high, where guessing mid-gap is 26% off. Any that it didn't find in the gap (2) count as at its edge. That missed our pass mark, since it lacked over a fifth of the levels. It gave no value for 1 more. The tests of the method as it's run here weren't blind: the calculation, and our rules for which values count, were refined after results on those cases had been seen, though nothing was fitted to them."}, "values": {"host_band_gap_eV": 6.87, "stable_charges": [3, 2, 1, -3, -4], "transition_levels": [{"charges": "+3/+2", "above_valence_band_eV": 0.35, "below_conduction_band_eV": 6.53}, {"charges": "+2/+1", "above_valence_band_eV": 3.7, "below_conduction_band_eV": 3.17}, {"charges": "+1/-3", "above_valence_band_eV": 5.49, "below_conduction_band_eV": 1.39}, {"charges": "-3/-4", "above_valence_band_eV": 6.81, "below_conduction_band_eV": 0.06}], "capture_of_a_carrier": {"charge_before": 1, "captures": "hole", "zero_phonon_line_eV": 3.7, "relaxation_energy_eV": 0.53, "mean_phonon_energy_meV": 95, "huang_rhys_factor": 5.6, "classical_barrier_to_nonradiative_capture_eV": 4.7, "emission_peak_if_radiative_eV": 3.17, "emission_width_at_300_K_eV": 0.54}}}}, "agreement": "The functionals r²SCAN, HSE06 and DD-RSH-CAM agree that this defect can turn positive (a donor level) or negative (an acceptor level), but not on its charges: in r²SCAN and DD-RSH-CAM it is stable at a charge of +3, +2, +1, −3 and −4; in HSE06 at +2, +1 and −3. A level counts here however deep it is, and needn't dope the crystal. Further charges may be stable in r²SCAN and HSE06. Of the levels that can be compared, (+2/+1) differs most: r²SCAN, HSE06 and DD-RSH-CAM put it 47%, 48% and 54% of the way up their gaps, and differ by 7% of the gap. These results aren't independent: they share the structures that were supplied, the hybrids otherwise start from r²SCAN's structures and spins, or from each other's, and try no other charge, and r²SCAN takes HSE06's band edges.", "formation_energy_from_the_elements_in_mid_gap": {"about": "The guest comes from its element at 0 K, and any atom that it replaces returns to its own, so no compound limits their chemical potentials. The Fermi level is in the middle of HSE06's gap, and each method has its own lowest charge there. The elements have r²SCAN's structures and magnetic orders in each method, but for weak moments and moves worth under 0.05 eV, and any change that r²SCAN found in a larger supercell is added in each. Unless it's noted otherwise, the r²SCAN and rev-vdW-DF2 values are VASP's, shifted by our DFT code's difference from it on single points in r²SCAN. The HSE06 value comes from the same code and supercells as its levels, with no dispersion forces. The rev-vdW-DF2 value comes from single points in VASP on r²SCAN's structures and spins, at each charge within 0.5 eV of the lowest in r²SCAN. HSE06's and rev-vdW-DF2's formation energies haven't been checked against measurements. HSE06's value rests on elemental Ti, and a hybrid is poorly suited to a metal with partly filled d bands.", "r²SCAN": {"program": "VASP, shifted towards our DFT code", "charge": 1, "energy_eV": 2.57}, "HSE06": {"program": "our DFT code", "charge": 1, "energy_eV": 2.29, "by_charge_with_fermi_level_at_valence_band_top_eV": {"+2": -3.38, "+1": -0.59, "−3": 18.43}}, "rev-vdW-DF2": {"program": "VASP, shifted towards our DFT code", "charge": 1, "energy_eV": 2.84}, "agreement": {"on_the_sign": "they agree", "spread_eV": 0.55, "spread_as_percent_of_the_mean_size": 21}}, "explaining_quantities": {"about": "These are for the first supercell, and the charges that came out stable, except those whose energy is only an estimate. Each functional relaxes from the last one's structure, and stops once it's predicted to gain under 8 meV more (16 in r²SCAN, after its first step), so distances may be a few hundredths of an Å off its own minimum, or still the last one's. One k-point can split bonds that should be equal, by as much as 6% for a soft centre in a narrow gap, and so a splitting of that size doesn't show a real distortion. A guest's move off its site may be false too. Orbitals are Kohn–Sham ones at the supercell's one k-point, which misses the band edges, and count from that functional's own valence-band top with no correction for the cell's charge, so they aren't transition levels. The nearest atoms needn't all be bonded.", "host_band_edges_on_r²SCAN's_structure_with_the_mean_potentials_aligned": {"r²SCAN": {"valence_band_top_eV": 0.0, "conduction_band_bottom_eV": 4.98}, "HSE06": {"valence_band_top_eV": -0.69, "conduction_band_bottom_eV": 5.08}}, "host_static_permittivity_in_r²SCAN_principal_values": [7.8, 7.8, 7.8], "r²SCAN": {"moments_and_shares": "within VASP's atomic spheres", "by_charge": {"+3": {"nearest_atoms_Å": {"N": [2.18, 2.34, 2.34, 2.44, 2.45, 2.65]}, "largest_move_of_a_host_atom_Å": 0.18, "the_cell's_moment_μB": 1, "moment_on_the_guest_μB": 0.95, "highest_filled_orbital": {"eV": -0.17, "percent_on_the_guest": 81}, "lowest_empty_orbital": {"eV": 0.93, "percent_on_the_guest": 88}}, "+2": {"nearest_atoms_Å": {"N": [2.4, 2.4, 2.4, 2.4, 2.4, 2.4], "Si": [2.84, 2.84, 2.84, 2.84, 2.85, 2.85]}, "largest_move_of_a_host_atom_Å": 0.12, "the_cell's_moment_μB": 2, "moment_on_the_guest_μB": 1.67, "highest_filled_orbital": {"eV": 0.88, "percent_on_the_guest": 92}, "lowest_empty_orbital": {"eV": 2.46, "percent_on_the_guest": 95}}, "+1": {"nearest_atoms_Å": {"N": [2.44, 2.44, 2.44, 2.44, 2.44, 2.44], "Si": [2.82, 2.82, 2.82, 2.82, 2.82, 2.82]}, "largest_move_of_a_host_atom_Å": 0.08, "the_cell's_moment_μB": 3, "moment_on_the_guest_μB": 2.13, "highest_filled_orbital": {"eV": 2.88, "percent_on_the_guest": 94}, "lowest_empty_orbital": {"eV": 4.73, "percent_on_the_guest": 63}}, "-3": {"nearest_atoms_Å": {"N": [1.97, 1.98, 1.99, 2.15], "Si": [2.42]}, "largest_move_of_a_host_atom_Å": 2.37, "the_cell's_moment_μB": 1, "moment_on_the_guest_μB": 0.67, "highest_filled_orbital": {"eV": 2.39, "percent_on_the_guest": 74}, "lowest_empty_orbital": {"eV": 3.89, "percent_on_the_guest": 67}}, "-4": {"nearest_atoms_Å": {"N": [1.94, 1.95, 1.97, 2.06], "Si": [2.32]}, "largest_move_of_a_host_atom_Å": 2.36, "the_cell's_moment_μB": 0, "highest_filled_orbital": {"eV": 2.16, "percent_on_the_guest": 32}, "lowest_empty_orbital": {"eV": 3.78, "percent_on_the_guest": 71}}}}, "HSE06": {"moments_and_shares": "Hirshfeld's and Voronoi's, in our DFT code", "by_charge": {"+2": {"nearest_atoms_Å": {"N": [2.39, 2.38, 2.38, 2.39, 2.38, 2.39], "Si": [2.84, 2.84, 2.84, 2.84, 2.84, 2.84]}, "largest_move_of_a_host_atom_Å": 0.13, "the_cell's_moment_μB": 2, "moment_on_the_guest_μB": 1.66, "highest_filled_orbital": {"eV": 0.63, "percent_on_the_guest": 79}, "lowest_empty_orbital": {"eV": 4.01, "percent_on_the_guest": 77}}, "+1": {"nearest_atoms_Å": {"N": [2.43, 2.43, 2.43, 2.43, 2.43, 2.43], "Si": [2.82, 2.82, 2.82, 2.82, 2.82, 2.82]}, "largest_move_of_a_host_atom_Å": 0.08, "the_cell's_moment_μB": 3, "moment_on_the_guest_μB": 2.22, "highest_filled_orbital": {"eV": 3.02, "percent_on_the_guest": 79}, "lowest_empty_orbital": {"eV": 5.73, "percent_on_the_guest": 23}}, "-3": {"nearest_atoms_Å": {"N": [1.97, 1.97, 1.97, 2.15], "Si": [2.44]}, "largest_move_of_a_host_atom_Å": 2.37, "the_cell's_moment_μB": 1, "moment_on_the_guest_μB": 0.7, "highest_filled_orbital": {"eV": 2.55, "percent_on_the_guest": 2}, "lowest_empty_orbital": {"eV": 4.99, "percent_on_the_guest": 35}}}}, "DD-RSH-CAM": {"moments_and_shares": "Hirshfeld's and Voronoi's, in our DFT code", "by_charge": {"+3": {"nearest_atoms_Å": {"N": [2.25, 2.32, 2.32, 2.33, 2.33, 2.37]}, "largest_move_of_a_host_atom_Å": 0.21, "the_cell's_moment_μB": 1, "moment_on_the_guest_μB": 0.93, "highest_filled_orbital": {"eV": -0.48, "percent_on_the_guest": 0}, "lowest_empty_orbital": {"eV": 3.14, "percent_on_the_guest": 77}}, "+2": {"nearest_atoms_Å": {"N": [2.39, 2.39, 2.39, 2.39, 2.39, 2.39], "Si": [2.84, 2.84, 2.84, 2.84, 2.84, 2.84]}, "largest_move_of_a_host_atom_Å": 0.13, "the_cell's_moment_μB": 2, "moment_on_the_guest_μB": 1.69, "highest_filled_orbital": {"eV": 0.13, "percent_on_the_guest": 79}, "lowest_empty_orbital": {"eV": 5.61, "percent_on_the_guest": 69}}, "+1": {"nearest_atoms_Å": {"N": [2.43, 2.43, 2.43, 2.43, 2.43, 2.43], "Si": [2.82, 2.82, 2.82, 2.82, 2.82, 2.82]}, "largest_move_of_a_host_atom_Å": 0.08, "the_cell's_moment_μB": 3, "moment_on_the_guest_μB": 2.26, "highest_filled_orbital": {"eV": 3.1, "percent_on_the_guest": 80}, "lowest_empty_orbital": {"eV": 6.96, "percent_on_the_guest": 12}}, "-3": {"nearest_atoms_Å": {"N": [1.97, 1.97, 1.98, 2.16], "Si": [2.44]}, "largest_move_of_a_host_atom_Å": 2.37, "the_cell's_moment_μB": 1, "moment_on_the_guest_μB": 0.76, "highest_filled_orbital": {"eV": 2.79, "percent_on_the_guest": 1}, "lowest_empty_orbital": {"eV": 6.28, "percent_on_the_guest": 28}}, "-4": {"nearest_atoms_Å": {"N": [1.93, 1.93, 1.95, 2.03], "Si": [2.34]}, "largest_move_of_a_host_atom_Å": 2.35, "the_cell's_moment_μB": 0, "highest_filled_orbital": {"eV": 2.66, "percent_on_the_guest": 13}, "lowest_empty_orbital": {"eV": 5.94, "percent_on_the_guest": 38}}}}}, "structure": {"host": {"relaxed_in": "r²SCAN", "relaxed_by": "our DFT code", "cell": {"a": 7.606, "c": 2.906}, "sites": [["Si", "6h", 0.1754, 0.406, 0.25], ["N", "2c", "1/3", "2/3", 0.25], ["N", "6h", 0.3303, 0.2991, 0.25]], "starting_structure": "a measured one from the Crystallography Open Database"}, "defect_in_r²SCAN": {"supercell_vectors_Å": [[3.803, -6.587, 5.812], [-7.606, 0.0, 5.812], [-3.803, -6.587, -5.812]], "the_16_nearest_atoms_from_the_guest_by_charge_Å": {"+3": [["N", -1.22, -1.78, 0.26], ["N", -0.86, 2.16, 0.28], ["N", 2.33, -0.07, 0.28], ["N", -2.14, 0.3, -1.14], ["N", 1.01, -1.91, -1.14], ["N", 1.38, 1.95, -1.15], ["Si", 0.33, -2.69, 0.29], ["Si", -2.42, 1.29, 0.29], ["N", -2.2, 0.31, 1.7], ["N", 1.04, -1.98, 1.71], ["Si", -2.18, -1.47, -1.22], ["Si", 2.34, 1.7, 0.3], ["Si", 2.56, -1.04, -1.2], ["Si", -0.14, 2.83, -1.2], ["N", 1.47, 2.09, 1.74], ["Si", -2.15, -1.44, 1.76]], "+2": [["N", 1.31, 1.87, 0.71], ["N", 2.28, -0.2, -0.72], ["N", -0.97, 2.07, -0.72], ["N", 0.96, -2.08, 0.71], ["N", -1.32, -1.88, -0.72], ["N", -2.28, 0.2, 0.71], ["Si", -0.23, 2.73, 0.75], ["Si", 2.25, 1.56, -0.75], ["Si", 2.48, -1.17, 0.75], ["Si", -2.48, 1.16, -0.75], ["Si", 0.23, -2.74, -0.75], ["Si", -2.26, -1.57, 0.75], ["N", 1.38, 1.96, -2.19], ["N", -1.02, 2.18, 2.19], ["N", 2.39, -0.22, 2.19], ["N", 1.01, -2.18, -2.19]], "+1": [["N", 1.34, 1.91, 0.72], ["N", -1.34, -1.91, -0.72], ["N", -0.98, 2.11, -0.72], ["N", 0.98, -2.11, 0.72], ["N", 2.32, -0.21, -0.72], ["N", -2.32, 0.2, 0.72], ["Si", -0.23, 2.71, 0.75], ["Si", 2.46, -1.16, 0.75], ["Si", 0.22, -2.71, -0.75], ["Si", -2.46, 1.16, -0.75], ["Si", 2.24, 1.55, -0.75], ["Si", -2.24, -1.55, 0.75], ["N", 1.4, 2.0, -2.19], ["N", -1.03, 2.21, 2.19], ["N", 1.03, -2.21, -2.19], ["N", -2.43, 0.21, -2.2]], "-3": [["N", 0.24, 0.68, -1.84], ["N", 0.22, 0.72, 1.83], ["N", 1.29, -1.52, 0.01], ["N", -1.67, -1.35, -0.03], ["Si", -2.17, 1.06, -0.01], ["Si", -0.55, 2.17, -1.37], ["N", 2.46, 0.98, -0.01], ["Si", -0.56, 2.21, 1.36], ["Si", 2.76, -0.75, 0.0], ["Si", -0.16, -0.36, 3.0], ["Si", -0.17, -0.4, -3.0], ["Si", 0.95, -3.14, 0.01], ["Si", -2.43, -1.83, 1.42], ["Si", -2.45, -1.85, -1.46], ["Si", 2.38, 1.94, 1.47], ["Si", 2.4, 1.93, -1.49]], "-4": [["N", -0.23, -0.98, -1.66], ["N", -0.23, -1.0, 1.66], ["N", -1.56, 1.2, -0.04], ["N", 0.75, 1.92, 0.01], ["Si", 2.29, -0.37, 0.0], ["Si", -0.88, 2.74, 0.0], ["Si", 2.09, 1.54, -1.27], ["Si", 2.11, 1.53, 1.28], ["Si", -0.02, 0.08, 2.94], ["Si", -0.04, 0.09, -2.95], ["Si", 0.14, -2.62, -1.49], ["Si", 0.13, -2.64, 1.5], ["Si", -3.05, 0.47, -0.01], ["N", -2.83, -1.27, 0.01], ["N", 0.95, -3.08, 0.0], ["N", -1.35, 1.18, 2.85]]}}}, "notes": {"on all the methods": ["Charges from +4 to −4 were calculated, in a supercell of 84 atoms whose images lie 9.6 Å apart. There, at one mean-value k-point, away from Γ, VASP relaxed 94 defect structures with PBEsol, and then, with r²SCAN, the best at each charge that the defect held. A relaxation stops, often at its first step in the second functional, once it is predicted to gain under 4 meV more in the first or 8 meV in the second (16 after its first step), and that gain is counted. One that runs out of steps may have up to 50 meV left. The size correction (after Kumagai and Oba) uses a static permittivity of 7.7 to 7.8 by axis. Of the structures in PBEsol, 60 began from random places, at charges of +3, +2, +1, 0 and −1. Where PBEsol left other forms near the best there, the lowest few were relaxed in r²SCAN too. Last, five in PBEsol began from the best structure of a nearby charge. That stage, with its finds carried to nearby charges, lowered the first supercell's own state by 0.06 eV at +3. Since the first supercell's size can decide between close structures, one more of them, at a charge of +3, was relaxed in r²SCAN in a larger one too. No clearly lower state came of that. Afterwards the best structure was relaxed again in r²SCAN with another net moment: 0 μB at −4. Such starting structures were picked by the spins that a hybrid or a second code had found in a first pass, by close d orbitals, or by the next charge's new spin. That gave a lower state, in the first supercell by 0.88 eV at −4 (from 2 to 0 μB). After all that, four more structures were supplied, since other runs of ours suggested a lower state or a further stable charge. At −1, −2, −3 and −4 there were four from a separate search of ours for the same defect, in r²SCAN and HSE06, whose moves of the atoms were copied from a wider supercell. Each was relaxed in r²SCAN in the first supercell and, if it was sound there, in the larger one, which decides. That lowered r²SCAN's own state by 0.48 eV at −1, 2.18 eV at −2, 4.24 eV at −3 and 2.76 eV at −4. No such find was supplied at other charges, whose changes in the larger supercell stay as they were.", "But for what was supplied, only its likeliest places and some random ones were calculated, so a lower one may have been missed.", "A guest that takes a host atom's site, and leaves that atom between the others, can count as this defect too, but the search often misses such forms. The values aren't compared with those of the two as separate defects, which may cost less.", "Only the nearest neighbours are listed, so longer bonds may be left out.", "Every value leaves out spin–orbit coupling, which in r²SCAN hardly changes the host's gap.", "The host was relaxed with its symmetry kept. On a coarser k-mesh that both codes took, VASP's gap with the supercell's PAW files differs from our DFT code's in HSE06 by −0.003 eV (−0.1%), and in DD-RSH-CAM by +0.005 eV (+0.1%).", "DD-RSH-CAM's share of exact exchange comes from the electronic permittivity in r²SCAN, and wasn't made self-consistent. Fitted to the screening in the random-phase approximation on r²SCAN's bands, its inverse range is 1.46 Å⁻¹.", "The search can still miss a lower structure. In 91 settled defects of a random sample, twelve further random starting structures at each charge that they held lowered the least energy at some Fermi level by over 0.1 eV in 11, in r²SCAN's first supercell. The median of those falls was 0.4 eV (17% of the gap), and the largest 1.9 eV. Counting unstable charges too, 27 of 424 states fell by over 0.1 eV. This record's values include no such further random structures.", "At a charge of +3, the stage with random starts replaced the search's earlier state, for a gain of under 0.5 eV. That earlier state may not have gone on to any larger supercell or hybrid, where it could be the lower. ", "To scale any error here, 0.1 eV is 1.7% of this crystal's gap in HSE06. The tests and other runs of ours that the methods' notes cite mostly used earlier builds of the programs."], "on r²SCAN": ["Aligned by the mean electrostatic potential, HSE06's valence-band top lies 0.69 eV below r²SCAN's, and its conduction-band bottom 0.10 eV above r²SCAN's, whose gap is 4.98 eV with the supercell's settings. Unless it is said below, a deep level stays put while those edges move, so its depth changes by that edge's shift.", "With r²SCAN, VASP also relaxed the states that are stable or nearly so in a larger supercell, of 168 atoms whose images lie 13.2 Å apart, and corrected them likewise. That changed their energies by +0.05 eV at +3, +0.05 eV at +2, +0.02 eV at +1, +0.02 eV at 0, 0.00 eV at −1, +0.04 eV at −2, +0.04 eV at −3 and +0.13 eV at −4. The results include those changes, while the structures and the relaxation that follows a capture are the first cell's. Any other charge takes the change of the nearest one that was repeated. Counting from the valence-band top, the first cell alone gave (+3/+2) at 0.14 eV; (+2/+1) at 2.71 eV; (+1/−3) at 4.80 eV; (−3/−4) at 5.57 eV.", "The level (+1/−3) takes more than one electron at once (negative U), and there the charge 0 lies 0.14 eV higher, −1 lies 0.16 eV higher and −2 lies 0.07 eV higher.", "At a charge of +3, with one unpaired electron and 89% of the atoms' spin on one Ti, it has 6 N at 2.18 to 2.65 Å. At a charge of +2, with two unpaired electrons and 95% of the atoms' spin on one Ti, it has 6 N at 2.40 Å and 6 Si at 2.84 Å. At a charge of +1, with three unpaired electrons and 92% of the atoms' spin on one Ti, it has 6 N at 2.44 Å and 6 Si at 2.82 Å. At a charge of −3, with one unpaired electron and 85% of the atoms' spin on one Ti, it has 4 N at 1.97 to 2.15 Å, and one Si atom has moved 2.4 Å away from it. At a charge of −4, it has 4 N at 1.94 to 2.06 Å and 1 Si at 2.32 Å, and one Si atom has moved 2.4 Å away from it.", "At a charge of −2 it or the atoms near it can rearrange, but the best such structure that was found misses being stable by 0.07 eV where it comes nearest: it has 3 N at 1.88 to 2.05 Å, and one Si atom has moved 2.1 Å away from it.", "From its element at 0 K, whatever else that would form, it costs 1.67 eV less.", "At a charge of +2 the defect can capture an electron from the conduction-band bottom, which frees 3.08 eV. The atoms then move, by 0.6 amu^½ Å in mass-weighted distance, and give 0.46 eV to phonons, so the emission peaks at 2.62 eV. Of that relaxation, 0.24 eV is the correction for the cell's size, mostly for the ions' polarisation beyond it. The motion and its forces are only those within the cell. By the forces that set off that motion, the phonons' mean energy is 91 meV, and so the Huang–Rhys factor is 5.1. That makes the band 0.48 eV wide at half its height in the cold, and 0.50 eV at 300 K. The two states' parabolas cross 3.7 eV up, which is the classical barrier to capture without light. Any error in HSE06's gap passes into these energies. Stiff modes rule the phonons' mean energy, so the Huang–Rhys factor is a lower bound. This isn't the light of a transition within Ti's own d or f shells, which wasn't calculated. The electron is taken from its band's edge, though by this method it first traps itself in this crystal, by perhaps 0.28 eV, which would lower the zero-phonon line by as much. In our tests of an earlier version of this method in GaN, emission peaks were 0.15 to 0.9 eV too low, or 4 to 26% of its gap.", "Where Ti has a partly filled d or f shell, its levels are less sure, since r²SCAN misplaces such a shell. That near the valence-band top, and at so high a charge, (+3/+2) may not lie in the gap at all, given the error of the correction for the cell's size. That near the conduction-band bottom, and at so high a charge, (−3/−4) may not lie in the gap at all, given the error of the correction for the cell's size.", "N₂ is taken as no richer than at 1000 K and 1 bar, and all else is at 0 K. With the Fermi level less than 0.67 eV above the valence-band top its energy is below zero, so it would form until it had pushed the Fermi level back.", "At a charge of +4, where it isn't stable, the last carriers may be the band's own, which only so small a cell holds near the defect. The size correction reaches 4.6 eV in the first supercell, so the energy at a charge of +4, +3 and −4 is less sure. The level (+3/+2) lies inside r²SCAN's own valence band, and would leave the gap if it moved with that edge to HSE06's. The level (−3/−4) lies inside r²SCAN's own conduction band, and would leave the gap if it moved with that edge to HSE06's. By this method, the last hole at a charge of +3 is bound hardly more deeply, if at all, than one that traps itself in the perfect crystal, which gains 0.16 eV with its self-interaction avoided. So it may belong or pass to the host, and that charge may not be stable. By this method, the last electron at a charge of −4 is bound hardly more deeply, if at all, than one that traps itself in the perfect crystal, which gains perhaps 0.28 eV with its self-interaction avoided. So it may belong or pass to the host, and that charge may not be stable. HSE06 often makes so wide a gap too narrow, by a few tenths of an eV or, in the widest, by over 2 eV, so levels may lie further from one edge or both than is given, and one just inside the true gap may be missed. The edges' error also passes into the formation energies of charged states, and of those with a shallow or localised carrier.", "The chemical potentials rest on energies at 0 K in r²SCAN, by our DFT code, of the elements, the host and any competing phases, each relaxed within its symmetry and searched for lower magnetic states in small cells. Those phases were picked from lists of known and predicted crystals by earlier calculations and learned potentials' estimates, so one may have been missed. Unmeasured cells that seem to be only the host with a little of the guest weren't counted.", "At a charge of −3 and −4 it has in effect taken one Si's site in the first supercell, so the atom without a site is the host's."], "on HSE06": ["Our DFT code then relaxed the perfect cell and 15 of the defect's structures in HSE06, on the same lattice. The perfect cell's atoms hardly moved. The valence-band top and the gap of 5.77 eV are HSE06's by our DFT code for the crystal's own cell, whose atoms were relaxed likewise, but on a k-mesh and with its symmetry kept. That hardly changed the gap.", "At each structure's end our DFT code searched for a lower electronic state, with the net spin free. The atoms were held in that search, so it can miss a state that is lower only once they have moved. For the states that count it found none more than 0.03 eV lower.", "At a charge of +3 the defect was also relaxed from the structure and spin that it has in DD-RSH-CAM, which gave no clearly lower state that it holds tightly. Last, this hybrid relaxed the defect straight from each supplied structure. At −1, −2, −3 and −4 that gave the state that counts, whose gain on relaxing is from there.", "With r²SCAN, VASP also relaxed the states that are stable or nearly so in a larger supercell, of 168 atoms whose images lie 13.2 Å apart, and corrected them likewise. That changed their energies by +0.05 eV at +3, +0.05 eV at +2, +0.02 eV at +1, +0.02 eV at 0, 0.00 eV at −1, +0.04 eV at −2, +0.04 eV at −3 and +0.13 eV at −4. HSE06 wasn't run in that cell, and its energies at those charges are given the same changes. Any other charge takes the change of the nearest one that was repeated.", "As the Fermi level rises through the gap, the defect's charge goes from +2 to +1, then −3. (+2/+1) lies 2.79 eV above the valence-band top and 2.98 eV below the conduction-band bottom. (+1/−3) lies 4.75 eV above the valence-band top and 1.01 eV below the conduction-band bottom. It takes more than one electron at once (negative U), and there the charge 0 lies 0.27 eV higher, −1 lies 0.14 eV higher and −2 lies 0.06 eV higher.", "Counting from the valence-band top, the study from r²SCAN's energies, in the same gap, has (+3/+2) at 0.14 eV; (+2/+1) at 2.69 eV; (+1/−3) at 4.81 eV; (−3/−4) at 5.67 eV.", "At a charge of +2, with two unpaired electrons and 83% of the atoms' spin on one Ti, it has 6 N at 2.39 Å and 6 Si at 2.84 Å. At a charge of +1, with three unpaired electrons and 74% of the atoms' spin on one Ti, it has 6 N at 2.43 Å and 6 Si at 2.82 Å. At a charge of −3, with one unpaired electron and 70% of the atoms' spin on one Ti, it has 4 N at 1.97 to 2.15 Å, and one Si atom has moved 2.4 Å away from it.", "At a charge of −4 it can rearrange, but the best such structure that was found misses being stable by 0.05 eV where it comes nearest: it has 4 N at 1.93 to 2.05 Å and 1 Si at 2.33 Å, and one Si atom has moved 2.4 Å away from it.", "The defect's own relaxation in HSE06 gained 0.03 eV at +4, 0.02 eV at +3, 0.01 eV at +2, 0.01 eV at +1, 0.01 eV at 0, 0.00 eV at −1, 0.01 eV at −2, 0.01 eV at −3 and 0.01 eV at −4.", "At a charge of +2 the defect can capture an electron from the conduction-band bottom, which frees 2.98 eV. The atoms then move, by 0.6 amu^½ Å in mass-weighted distance, and give 0.51 eV to phonons, so the emission peaks at 2.46 eV. Of that relaxation, 0.24 eV is the correction for the cell's size, mostly for the ions' polarisation beyond it. The motion and its forces are only those within the cell. By the forces that set off that motion, the phonons' mean energy is 93 meV, and so the Huang–Rhys factor is 5.5. That makes the band 0.52 eV wide at half its height in the cold, and 0.53 eV at 300 K. The two states' parabolas cross 2.9 eV up, which is the classical barrier to capture without light. Any error in HSE06's gap passes into these energies. Stiff modes rule the phonons' mean energy, so the Huang–Rhys factor is a lower bound. This isn't the light of a transition within Ti's own d or f shells, which wasn't calculated. This hybrid's light, as it's calculated here, wasn't checked against measurement.", "Where Ti has a partly filled d or f shell, its levels are less sure, since its starting structures and spins come mostly from semilocal functionals, and a hybrid too can misplace such a shell.", "HSE06 often makes so wide a gap too narrow, by a few tenths of an eV or, in the widest, by over 2 eV, so levels may lie further from one edge or both than is given, and one just inside the true gap may be missed.", "At a charge of −3 it has in effect taken one Si's site in the first supercell, so the atom without a site is the host's."], "on DD-RSH-CAM": ["Our DFT code then relaxed the perfect cell and 16 of the defect's structures in DD-RSH-CAM, on the same lattice. The perfect cell's atoms moved by up to 0.01 Å, which gained 0.00 eV, and the defect's structures were given the same moves beforehand. The valence-band top and the gap of 6.87 eV are DD-RSH-CAM's by our DFT code for the crystal's own cell, whose atoms were relaxed likewise, but on a k-mesh and with its symmetry kept. That hardly changed the gap. DD-RSH-CAM's share of exact exchange falls from 100% at short range to 25% at long range, which is the inverse of the crystal's electronic permittivity, and is half way between at 0.3 Å.", "At each structure's end our DFT code searched for a lower electronic state, with the net spin free. The atoms were held in that search, so it can miss a state that is lower only once they have moved. For the states that count it found none more than 0.03 eV lower.", "At a charge of +3 the defect was also relaxed from the structure and spin that it has in HSE06, which gave no clearly lower state that it holds tightly. Last, this hybrid relaxed the defect straight from each supplied structure. At −1, −2, −3 and −4 that gave the state that counts, whose gain on relaxing is from there.", "With r²SCAN, VASP also relaxed the states that are stable or nearly so in a larger supercell, of 168 atoms whose images lie 13.2 Å apart, and corrected them likewise. That changed their energies by +0.05 eV at +3, +0.05 eV at +2, +0.02 eV at +1, +0.02 eV at 0, 0.00 eV at −1, +0.04 eV at −2, +0.04 eV at −3 and +0.13 eV at −4. DD-RSH-CAM wasn't run in that cell, and its energies at those charges are given the same changes. Any other charge takes the change of the nearest one that was repeated.", "As the Fermi level rises through the gap, the defect's charge goes from +3 to +2, then +1, then −3, then −4. (+3/+2) lies 0.35 eV above the valence-band top and 6.53 eV below the conduction-band bottom. (+2/+1) lies 3.70 eV above the valence-band top and 3.17 eV below the conduction-band bottom. (+1/−3) lies 5.49 eV above the valence-band top and 1.39 eV below the conduction-band bottom. It takes more than one electron at once (negative U), and there the charge 0 lies 0.53 eV higher, −1 lies 0.18 eV higher and −2 lies 0.24 eV higher. (−3/−4) lies 6.81 eV above the valence-band top and 0.06 eV below the conduction-band bottom.", "Counting from the valence-band top, the study from r²SCAN's energies, in HSE06's gap of 5.8 eV, has (+3/+2) at 0.14 eV; (+2/+1) at 2.69 eV; (+1/−3) at 4.81 eV; (−3/−4) at 5.67 eV. That puts (+3/+2) 5.63 eV, (+2/+1) 3.08 eV, (+1/−3) 0.96 eV and (−3/−4) 0.09 eV below HSE06's conduction-band bottom.", "At a charge of +3, with one unpaired electron and 91% of the atoms' spin on one Ti, it has 6 N at 2.25 to 2.37 Å. At a charge of +2, with two unpaired electrons and 85% of the atoms' spin on one Ti, it has 6 N at 2.39 Å and 6 Si at 2.84 Å. At a charge of +1, with three unpaired electrons and 75% of the atoms' spin on one Ti, it has 6 N at 2.43 Å and 6 Si at 2.82 Å. At a charge of −3, with one unpaired electron and 76% of the atoms' spin on one Ti, it has 4 N at 1.97 to 2.16 Å, and one Si atom has moved 2.4 Å away from it. At a charge of −4, it has 4 N at 1.93 to 2.03 Å and 1 Si at 2.34 Å, and one Si atom has moved 2.3 Å away from it.", "At a charge of −2 it can rearrange, but the best such structure that was found misses being stable by 0.24 eV where it comes nearest: it has 3 N at 1.86 to 2.04 Å, and one Si atom has moved 2.1 Å away from it.", "The defect's own relaxation in DD-RSH-CAM gained 0.06 eV at +4, 0.08 eV at +3, 0.01 eV at +2, 0.01 eV at +1, 0.01 eV at 0, 0.02 eV at −1, 0.02 eV at −2, 0.04 eV at −3 and 0.03 eV at −4.", "At a charge of +1 the defect can capture a hole from the valence-band top, which frees 3.70 eV. The atoms then move, by 0.6 amu^½ Å in mass-weighted distance, and give 0.53 eV to phonons, so the emission peaks at 3.17 eV. Of that relaxation, 0.26 eV is the correction for the cell's size, mostly for the ions' polarisation beyond it. The motion and its forces are only those within the cell. By the forces that set off that motion, the phonons' mean energy is 95 meV, and so the Huang–Rhys factor is 5.6. That makes the band 0.53 eV wide at half its height in the cold, and 0.54 eV at 300 K. The two states' parabolas cross 4.7 eV up, which is the classical barrier to capture without light. Any error in DD-RSH-CAM's gap passes into these energies. Stiff modes rule the phonons' mean energy, so the Huang–Rhys factor is a lower bound. This isn't the light of a transition within Ti's own d or f shells, which wasn't calculated. This hybrid's light, as it's calculated here, wasn't checked against measurement.", "Where Ti has a partly filled d or f shell, its levels are less sure, since its starting structures and spins come mostly from semilocal functionals, and a hybrid too can misplace such a shell. That near the conduction-band bottom, and at so high a charge, (−3/−4) may not lie in the gap at all, given the error of the correction for the cell's size.", "In the study in r²SCAN, the last hole at a charge of +3 is bound hardly more deeply, if at all, than one that traps itself in the perfect crystal, which gains 0.16 eV with its self-interaction avoided. So it may belong or pass to the host, and that charge may not be stable. In the study in r²SCAN, the last electron at a charge of −4 is bound hardly more deeply, if at all, than one that traps itself in the perfect crystal, which gains perhaps 0.28 eV with its self-interaction avoided. So it may belong or pass to the host, and that charge may not be stable.", "At a charge of −3 and −4 it has in effect taken one Si's site in the first supercell, so the atom without a site is the host's."]}, "run_times": ["HSE06 single point, with a search for lower states, in our DFT code (84 atoms): 217 s on 8 vCPUs (AMD EPYC).", "HSE06 relaxation, with a search for lower states, in our DFT code, 4 runs (84 to 85 atoms): 79 to 713 s each on 8 vCPUs (AMD EPYC, Intel Xeon).", "HSE06 band edges of the host in our DFT code (14 atoms): 9 s on 16 vCPUs (AMD EPYC).", "HSE06 relaxation of the host's own cell in our DFT code (14 atoms): 15 s on 8 vCPUs (AMD EPYC).", "HSE06 band edges of the host in our DFT code (14 atoms): 36 s on 8 vCPUs (Intel Xeon).", "HSE06 relaxation, with a search for lower states, in our DFT code, 9 runs (85 atoms): 20 to 39 s each on one H200.", "HSE06 relaxation, with a search for lower states, in our DFT code, 3 runs (85 atoms): 16 to 22 s each on one H100.", "DD-RSH-CAM single point, with a search for lower states, in our DFT code (84 atoms): 264 s on 8 vCPUs (AMD EPYC).", "DD-RSH-CAM relaxation, with a search for lower states, in our DFT code, 4 runs (84 to 85 atoms): 142 to 1,540 s each on 8 vCPUs (AMD EPYC, Intel Xeon).", "DD-RSH-CAM band edges of the host in our DFT code (14 atoms): 12 s on 16 vCPUs (AMD EPYC).", "DD-RSH-CAM relaxation of the host's own cell in our DFT code (14 atoms): 55 s on 8 vCPUs (Intel Xeon).", "DD-RSH-CAM band edges of the host in our DFT code (14 atoms): 49 s on 8 vCPUs (Intel Xeon).", "DD-RSH-CAM relaxation, with a search for lower states, in our DFT code, 10 runs (85 atoms): 23 to 60 s each on one H200.", "DD-RSH-CAM relaxation, with a search for lower states, in our DFT code, 3 runs (85 atoms): 27 to 50 s each on one H100.", "HSE06 single point, with a search for lower states, in our DFT code (85 atoms): 13 s on one H100.", "DD-RSH-CAM single point, with a search for lower states, in our DFT code (85 atoms): 44 s on one H200.", "HSE06 single point of a reference in our DFT code (2 atoms): 49 s on 8 vCPUs (Intel Xeon).", "r²SCAN single point, with a search for lower states, in our DFT code, 6 runs (84 to 85 atoms): 31 to 118 s each on 8 vCPUs (AMD EPYC, Intel Xeon).", "r²SCAN single point of a reference in our DFT code (2 atoms): 10 s on 8 vCPUs (AMD EPYC).", "G₀W₀ of the host in our DFT code (14 atoms): 8 s on 16 vCPUs (AMD EPYC).", "G₀W₀ of a doped supercell in our DFT code (85 atoms): 84 s on 16 vCPUs (AMD EPYC 9755)."]}